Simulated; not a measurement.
{"formula": "TaPd3", "space_group": "I4/mmm", "property": "relaxed structure and ground state", "method": {"name": "r²SCAN", "program": "ABINIT 10.8.3", "in_general": "The crystal is relaxed with density functional theory in ABINIT, a plane-wave PAW code, using r²SCAN, a meta-GGA functional, with spin. DFT starts from a learned potential's guess (PET-MAD or PET-OMat) where that lies near the starting structure, and from the starting structure too where the guess goes far. A few collinear magnetic orders are tried wherever a moment survives, and the relaxation keeps the starting symmetry unless such an order lowers it. All this is at 0 K, for perfectly ordered crystals, without zero-point energy, spin–orbit coupling, a Hubbard U or long-range dispersion forces. ABINIT's PAW files are the JTH set, which was made with PBE."}, "values": {"volume_Å3_per_atom": 15.27, "density_g_per_cm3": 13.6, "formation_energy_eV_per_atom": -0.463, "band_gap_eV": 0.0, "magnetic_order": "none"}, "structure": {"cell": {"a": 3.902, "c": 8.021}, "sites": [["Ta", "2a", 0, 0, 0], ["Pd", "2b", 0, 0, 0.5], ["Pd", "4d", 0, 0.5, 0.25]], "relaxed_in": "r²SCAN", "starting_structure": "a measured one from the Crystallography Open Database", "before_relaxation": {"space_group": "I4/mmm", "cell": {"a": 3.88, "c": 7.978}, "sites": [["Ta", "2a", 0, 0, 0], ["Pd", "2b", 0, 0, 0.5], ["Pd", "4d", 0, 0.5, 0.25]]}}, "measured": ["Measured at an unlisted temperature: a = 3.880 Å and c = 7.978 Å (Transactions of the Metallurgical Society of AIME 227, 1028, 1963; COD 1523443). The relaxed volume is 1.7% larger."], "notes_on_the_results": {"notes": ["Relaxed TaPd₃: space group I4/mmm, 4 atoms in the primitive cell, 15.27 Å³ per atom, 13.60 g/cm³", "Neighbours: Ta has 12 Pd (4 at 2.76 and 8 at 2.80 Å) [cuboctahedron]. Pd1 has 4 Ta at 2.76 Å and 8 Pd at 2.80 Å [cuboctahedron]. Pd2 has 8 Pd (4 at 2.76 and 4 at 2.80 Å) and 4 Ta at 2.80 Å [cuboctahedron]. The shortest Ta–Ta distance is 3.90 Å.", "Formation energy: −0.463 eV per atom, from bcc Ta (space group Im-3m) and fcc Pd (space group Fm-3m, ferromagnetic in r²SCAN, unlike the real metal; the moments lower it by about 10 meV per atom).", "Magnetism: no moments. No lower state came from starting with parallel spins.", "Band gap (r²SCAN): none, so it is a metal. The density of states at the Fermi level, averaged over about 0.1 eV, is 0.34 per eV per atom."]}, "run_times": {"this_calculation": ["ABINIT, r²SCAN single point, 3 runs (4 atoms, light settings): from 73 s (75 k-points, spin-polarised) to 1.8 min (400 k-points, spin-polarised) on 16 vCPUs, summing to 4.2 min.", "The learned potential PET-OMat, finite-difference Hessian to precondition DFT's relaxation, 2 runs (4 atoms): 12 s each on 4 vCPUs.", "ABINIT, r²SCAN relaxation, 2 runs (4 atoms): 2.5 min (400 k-points, 3 steps) and 5.1 min (2,025 k-points, 2 steps) on 16 vCPUs.", "ABINIT, r²SCAN single point with band energies (4 atoms, 800 k-points, bands at 199 k-points): 2.7 min on 16 vCPUs (AMD EPYC).", "Together these used 3.9 vCPU-hours."]}}